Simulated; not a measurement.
{"material": "amorphous SiO₂/largely crystalline HfO₂ with an oxide layer of 50% B and 50% Pa, at 3.6×10¹⁴ cations/cm²", "family": "thinner and thicker dipole layers between amorphous silica and largely crystalline hafnia", "design": {"dopant": "Pa", "codopant": "B", "share": 50, "cations": 4}, "added_cations_1e14_per_cm2": {"B": 1.81, "Pa": 1.81}, "method": "Learned potentials made this structure. NEP89 quenched the two films, and PET-MAD relaxed them, and then, with every mass set to 25 u, melted the middle of the stack at 5000 K, held it at 3200 K for 4.5 ps, cooled it to 1400 K in 9 ps and then to 100 K, and relaxed it. r²SCAN at 500 eV (PAW, Γ point, dipole correction) then relaxed it for up to 12 steps, towards 0.12 eV/Å. Atoms tagged 0 stayed where the potentials put them, and those tagged 2 moved as one body. The undoped stacks' and crystalline oxides' values were calculated beforehand in the DFT code, with the same PAW files. A threshold shift is the vacuum step of a blank, which is the same stack with a layer of HfO₂, less this stack's. The blank's layer has as many cations as this one. What HSE06 adds to the blank is taken from a blank with eight. No cell was tested for whether bonds still join the silica to the hafnia.", "check_against_measurements": "At this dose the method failed its check. With La, Al and Y, mean shifts from the blank were 0.165 V off, where predicting no shift gives 0.166, though the three came out in the measured order. From the stack with no layer, which wasn't the check's zero, they were 0.05 V off. The measured values were interpolated or scaled from other doses, and the other elements and quantities are unchecked at this one. No measured shift was compared for B. No measured shift was compared for Pa.", "limits": "There is no silicon channel, gate metal or fixed charge, and the layer was put at the interface by hand. The potentials have no explicit long-range electrostatics. PET-MAD's energies favour large dipoles more than r²SCAN's do, so it probably exaggerates differences between layers. The slab's free faces can set its gap. The melt's height is fixed by an assumed volume for each oxide, which the added thickness mostly repeats.", "note": "This is one small glass. Its step scatters from glass to glass by 0.6 to 1.2 V, depending on the layer, so only the mean of many is a prediction. A state's shares are as the DFT code divides it among the atoms, and another division would give other shares.", "zero_of_the_shifts": "The blank only adds HfO₂ to HfO₂, which should shift nothing, yet its vacuum step lies 0.21 ± 0.05 V from that of the stack with no layer, for an unknown cause. So the zero of these shifts is unsure by about that much, and those from the blank were mostly more negative than the measured ones.", "threshold_shift_of_all_cells_V": {"mean": -0.231, "standard_error": 0.065, "cells": 126, "mean_from_the_stack_with_no_layer": -0.014}, "r2SCAN": {"vacuum_step_hafnia_less_silica_eV": 0.487, "slab_gap_eV": 3.056, "highest_filled_state_shares": {"O": 0.95, "Si": 0.0, "Hf": 0.04, "B": 0.0, "Pa": 0.0}, "lowest_empty_state_shares": {"O": 0.15, "Si": 0.04, "Hf": 0.01, "B": 0.0, "Pa": 0.8}, "threshold_shift_V": -1.151, "largest_force_left_eV_per_angstrom": 0.114, "dopants": {"B": {"effective_coordination_number": 2.97, "oxygen_bond_angstrom": 1.373, "share_of_its_oxygens_on_Si": 0.17, "share_of_its_oxygens_on_Hf": 0.83}, "Pa": {"effective_coordination_number": 6.01, "oxygen_bond_angstrom": 2.208, "share_of_its_oxygens_on_Si": 0.29, "share_of_its_oxygens_on_Hf": 0.86}}, "Si_O_Si_bridges": 43, "oxygens_on_one_Si": 9, "O_O_bonds": 0}, "structure_from_the_learned_potentials": {"cell_angstrom": [10.5, 10.5, 28.0], "elements": "O Si Si O Si Si O O O O O O O O Si Si O Si O O Si O Si O O O O O O O O O Si Si Si Si O Si O O O O O O O O O Si Si Si O O Si O Si Si Si O O Si O Si O O O O O O O O Si O O O O Hf O Hf Hf O O Hf O O Hf O O O O O O O O O Hf O O O O Hf Hf O Hf Hf Hf O O Hf O Hf O O Hf Hf Hf O Hf O Hf Hf O Hf O O O O O O O O O O O O Hf O O Hf O O Hf Hf O O B O O O O O O Pa Pa B O O", "tags": "001111010100100111101010100001111000001110011111100001000101111000001001212112212111211222221112121212211222212222211212111111122121111222211212111111111111", "positions_angstrom": [[3.792, 8.636, 7.819], [7.759, 6.128, 6.086], [9.604, 0.98, 9.488], [5.769, 3.486, 17.133], [0.041, 8.714, 9.111], [2.265, 9.594, 11.173], [2.529, 9.743, 5.89], [4.157, 4.871, 9.968], [0.84, 8.974, 7.693], [9.743, 7.304, 9.187], [9.82, 1.981, 8.221], [0.315, 0.647, 6.201], [1.032, 8.854, 10.395], [5.934, 2.507, 5.795], [5.158, 8.145, 8.56], [4.249, 8.203, 17.661], [9.462, 0.861, 13.051], [3.139, 1.079, 9.272], [5.684, 8.556, 12.79], [5.305, 6.587, 8.178], [6.982, 9.428, 13.136], [7.894, 6.068, 7.697], [4.922, 5.018, 11.426], [7.062, 10.428, 5.749], [6.561, 3.053, 9.917], [6.581, 5.103, 5.637], [7.075, 1.338, 7.947], [5.059, 8.904, 5.512], [7.426, 7.683, 5.677], [5.147, 8.228, 10.175], [2.464, 1.337, 16.79], [10.448, 5.077, 13.893], [7.573, 4.153, 10.749], [0.003, 4.905, 6.224], [1.467, 10.311, 6.974], [2.9, 5.617, 6.019], [6.392, 8.9, 7.817], [5.436, 4.038, 6.103], [4.818, 3.724, 12.389], [4.429, 6.398, 12.057], [8.349, 1.148, 10.517], [0.161, 3.307, 6.071], [8.515, 2.015, 5.898], [6.489, 5.284, 11.078], [1.901, 0.348, 12.131], [0.394, 1.232, 10.358], [2.716, 2.19, 10.37], [8.294, 0.45, 11.993], [5.982, 2.128, 8.812], [7.073, 1.446, 6.329], [10.377, 5.223, 7.823], [4.625, 1.343, 8.527], [3.629, 8.592, 6.183], [8.706, 4.817, 9.807], [6.535, 8.962, 6.178], [9.963, 1.967, 6.601], [4.356, 5.309, 8.442], [7.618, 6.626, 14.79], [9.2, 5.596, 5.503], [1.461, 1.78, 11.44], [3.28, 10.18, 10.03], [4.638, 7.953, 11.725], [9.47, 9.929, 9.054], [1.372, 5.433, 5.551], [4.016, 4.548, 5.432], [2.956, 5.472, 7.644], [5.168, 4.098, 7.718], [2.117, 0.875, 8.048], [8.978, 9.188, 16.815], [3.246, 7.139, 5.611], [9.157, 5.873, 8.676], [2.9, 8.908, 17.03], [4.238, 7.558, 22.568], [7.667, 4.035, 18.836], [0.74, 10.372, 22.524], [4.378, 2.153, 16.53], [4.336, 1.11, 18.455], [0.74, 3.752, 21.034], [4.24, 9.004, 21.046], [4.277, 9.161, 18.994], [5.992, 5.167, 20.552], [0.78, 2.56, 17.254], [0.862, 6.498, 18.393], [5.727, 8.658, 17.078], [4.239, 3.751, 21.036], [4.187, 4.2, 18.973], [9.463, 6.591, 16.706], [5.991, 10.417, 20.562], [0.739, 5.118, 22.509], [7.737, 10.371, 22.523], [7.742, 5.119, 22.509], [2.49, 5.166, 20.553], [6.021, 1.02, 16.505], [0.655, 2.919, 15.154], [2.496, 0.117, 18.427], [7.737, 2.314, 22.564], [8.208, 3.458, 12.016], [7.737, 7.558, 22.567], [7.817, 1.281, 18.307], [5.988, 6.414, 22.139], [9.394, 5.328, 18.361], [4.237, 2.312, 22.567], [0.74, 9.006, 21.049], [9.316, 10.423, 15.076], [7.584, 7.609, 16.559], [2.49, 2.637, 20.751], [9.49, 7.891, 20.757], [7.739, 9.005, 21.047], [9.488, 10.418, 20.567], [5.971, 5.136, 18.354], [5.988, 7.891, 20.756], [2.488, 10.418, 20.564], [9.488, 6.412, 22.139], [9.488, 1.17, 22.148], [2.489, 6.413, 22.139], [0.705, 9.235, 18.722], [7.622, 2.687, 16.793], [0.739, 2.314, 22.563], [9.464, 10.486, 18.454], [5.988, 1.166, 22.145], [7.576, 9.333, 14.648], [2.484, 5.223, 18.422], [3.185, 4.587, 13.78], [2.382, 3.999, 16.793], [9.468, 3.68, 17.125], [6.802, 0.541, 12.705], [10.091, 0.9, 16.707], [9.488, 2.639, 20.753], [4.243, 10.37, 22.52], [0.81, 1.255, 18.827], [4.24, 5.117, 22.509], [0.807, 3.988, 18.887], [7.632, 6.531, 18.381], [6.252, 5.848, 16.405], [6.121, 0.016, 18.343], [9.49, 5.166, 20.551], [5.987, 2.638, 20.752], [7.738, 3.753, 21.034], [2.49, 7.892, 20.756], [8.399, 1.826, 15.128], [1.65, 4.736, 14.906], [2.489, 1.168, 22.146], [7.724, 9.337, 18.987], [0.739, 7.558, 22.568], [7.127, 5.487, 15.346], [8.234, 9.281, 12.035], [4.371, 2.704, 14.583], [0.396, 9.18, 15.036], [0.892, 2.896, 12.385], [1.888, 6.486, 15.796], [7.568, 4.22, 15.164], [0.704, 7.942, 16.692], [9.508, 3.257, 13.749], [4.135, 3.626, 13.618], [4.12, 6.627, 18.018], [3.162, 8.547, 11.977]]}, "structure_after_r2SCAN": {"cell_angstrom": [10.5, 10.5, 28.0], "elements": "O Si Si O Si Si O O O O O O O O Si Si O Si O O Si O Si O O O O O O O O O Si Si Si Si O Si O O O O O O O O O Si Si Si O O Si O Si Si Si O O Si O Si O O O O O O O O Si O O O O Hf O Hf Hf O O Hf O O Hf O O O O O O O O O Hf O O O O Hf Hf O Hf Hf Hf O O Hf O Hf O O Hf Hf Hf O Hf O Hf Hf O Hf O O O O O O O O O O O O Hf O O Hf O O Hf Hf O O B O O O O O O Pa Pa B O O", "tags": "001111010100100111101010100001111000001110011111100001000101111000001001212112212111211222221112121212211222212222211212111111122121111222211212111111111111", "positions_angstrom": [[3.792, 8.636, 7.819], [7.759, 6.128, 6.086], [9.586, 0.966, 9.461], [5.7, 3.823, 16.844], [0.019, 8.725, 9.104], [2.216, 9.638, 11.178], [2.529, 9.743, 5.89], [4.128, 4.934, 9.971], [0.84, 8.974, 7.693], [9.735, 7.308, 9.18], [9.82, 1.981, 8.221], [0.315, 0.647, 6.201], [0.986, 8.895, 10.396], [5.934, 2.507, 5.795], [5.158, 8.145, 8.56], [4.241, 8.462, 17.381], [9.438, 0.987, 12.932], [3.129, 1.092, 9.275], [5.593, 8.739, 12.774], [5.305, 6.587, 8.178], [6.917, 9.577, 13.076], [7.894, 6.068, 7.697], [4.959, 5.113, 11.384], [7.062, 10.428, 5.749], [6.536, 3.099, 9.875], [6.581, 5.103, 5.637], [7.075, 1.338, 7.947], [5.059, 8.904, 5.512], [7.426, 7.683, 5.677], [5.133, 8.28, 10.164], [2.392, 1.49, 16.546], [10.508, 5.277, 13.803], [7.551, 4.186, 10.703], [0.003, 4.905, 6.224], [1.467, 10.311, 6.974], [2.9, 5.617, 6.019], [6.392, 8.9, 7.817], [5.436, 4.038, 6.103], [4.894, 3.797, 12.307], [4.518, 6.485, 12.058], [8.305, 1.205, 10.427], [0.161, 3.307, 6.071], [8.515, 2.015, 5.898], [6.508, 5.373, 10.958], [1.882, 0.413, 12.123], [0.385, 1.163, 10.324], [2.673, 2.223, 10.331], [8.242, 0.572, 11.929], [5.983, 2.115, 8.82], [7.073, 1.446, 6.329], [10.377, 5.223, 7.823], [4.625, 1.343, 8.527], [3.629, 8.592, 6.183], [8.727, 4.795, 9.78], [6.535, 8.962, 6.178], [9.963, 1.967, 6.601], [4.356, 5.309, 8.442], [7.578, 6.866, 14.422], [9.2, 5.596, 5.503], [1.406, 1.822, 11.396], [3.255, 10.2, 10.039], [4.61, 8.041, 11.714], [9.429, 9.924, 9.005], [1.372, 5.433, 5.551], [4.016, 4.548, 5.432], [2.956, 5.472, 7.644], [5.168, 4.098, 7.718], [2.117, 0.875, 8.048], [9.039, 9.358, 16.615], [3.246, 7.139, 5.611], [9.157, 5.873, 8.676], [2.846, 9.083, 16.774], [4.192, 7.858, 22.282], [7.615, 4.296, 18.521], [0.694, 10.672, 22.237], [4.249, 2.465, 16.42], [4.269, 1.386, 18.236], [0.694, 4.052, 20.747], [4.194, 9.304, 20.76], [4.259, 9.445, 18.695], [5.946, 5.467, 20.266], [0.755, 2.766, 17.048], [0.701, 6.786, 18.239], [5.702, 8.917, 16.778], [4.193, 4.051, 20.75], [4.116, 4.489, 18.677], [9.43, 6.792, 16.382], [5.946, 10.717, 20.276], [0.693, 5.418, 22.222], [7.691, 10.671, 22.237], [7.696, 5.418, 22.222], [2.444, 5.466, 20.266], [5.973, 1.358, 16.324], [0.713, 3.118, 14.952], [2.444, 0.324, 18.168], [7.691, 2.614, 22.278], [8.158, 3.488, 11.971], [7.691, 7.858, 22.281], [7.827, 1.541, 18.035], [5.943, 6.714, 21.852], [9.337, 5.579, 18.076], [4.192, 2.612, 22.28], [0.694, 9.305, 20.763], [9.361, 10.599, 14.899], [7.568, 7.854, 16.221], [2.444, 2.937, 20.465], [9.444, 8.191, 20.471], [7.693, 9.305, 20.761], [9.442, 10.718, 20.281], [5.909, 5.45, 18.073], [5.943, 8.191, 20.47], [2.443, 10.718, 20.278], [9.443, 6.712, 21.852], [9.442, 1.47, 21.862], [2.443, 6.713, 21.852], [0.694, 9.481, 18.446], [7.526, 2.961, 16.588], [0.693, 2.614, 22.277], [9.425, 10.734, 18.206], [5.943, 1.466, 21.859], [7.541, 9.515, 14.576], [2.433, 5.51, 18.078], [3.175, 4.724, 13.545], [2.5, 4.049, 16.593], [9.452, 3.903, 16.833], [6.753, 0.685, 12.629], [10.146, 1.068, 16.461], [9.442, 2.939, 20.467], [4.197, 10.67, 22.234], [0.761, 1.506, 18.616], [4.194, 5.417, 22.223], [0.786, 4.273, 18.569], [7.593, 6.804, 18.085], [6.267, 6.118, 16.089], [6.08, 0.286, 18.084], [9.444, 5.466, 20.265], [5.942, 2.938, 20.466], [7.692, 4.053, 20.748], [2.444, 8.192, 20.47], [8.429, 2.053, 14.965], [1.714, 4.89, 14.769], [2.443, 1.468, 21.86], [7.671, 9.616, 18.696], [0.693, 7.858, 22.281], [7.116, 5.737, 15.024], [8.156, 9.402, 11.971], [4.252, 2.797, 14.424], [0.375, 9.277, 14.807], [0.786, 2.988, 12.239], [1.959, 6.461, 16.009], [7.578, 4.462, 14.872], [0.65, 8.132, 16.535], [9.486, 3.491, 13.698], [4.11, 3.723, 13.469], [4.158, 6.897, 17.788], [3.1, 8.553, 11.952]]}, "run_times": ["melt and quench of 2 cells with the learned potential PET-MAD, 64 runs (156 atoms): 2,902 to 4,770 s each on 4 vCPUs (AMD EPYC).", "r²SCAN relaxation, 127 runs (156 atoms): 248 to 3,036 s each on 16 vCPUs (AMD EPYC, Intel Xeon).", "HSE06 single point, 4 runs (156 atoms): 382 to 562 s each on 16 vCPUs (AMD EPYC)."]}